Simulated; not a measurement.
{"formula": "Rb2WO4", "space_group": "C2/m", "property": "point defect", "of": {"defect": "O vacancy", "site": ["O", "4i", 0.1746, 0, 0.6258]}, "method": {"name": "r²SCAN supercell at one k-point, searched from several starting structures in PBEsol, corrected for its size, and set against HSE06's band edges", "program": "VASP 6.6.1, with our DFT code for the band edges and the permittivity, and pydefect 0.10.1 for the correction", "known_error": "Seven anion vacancies' levels were 0.6 eV from measured ones on average; formation energies were 0.5 eV off for Schottky and Frenkel pairs, nearly all in halides, and a like calculation of neutral oxygen vacancies was 0.8 eV off."}, "notes": ["Only the nearest neighbours are listed, so longer bonds may be left out. In such a compound of W, HSE06's gap may be too wide as well as too narrow, and the levels' depths err with it. The edges' error also passes into the formation energies of charged states, and of those with a shallow or localised carrier.", "The remaining notes are on the crystal's structure and ground state.", "In a wide-gap oxide of Ti, V, Nb, Ta, Mo or W, the gap in r²SCAN is typically 0 to 15% below the measured edge of absorption, by our tests."], "caution": "Some of these results are doubtful; see the notes after them.", "structure": {"cell": {"a": 12.874, "b": 6.27, "c": 7.874, "beta": 115.82}, "sites": [["Rb", "4i", 0.0104, 0, 0.2368], ["Rb", "4i", 0.3444, 0, 0.2553], ["W", "4i", 0.3257, 0, 0.7774], ["O", "4i", 0.1746, 0, 0.6258], ["O", "4i", 0.4097, 0, 0.6472], ["O", "8j", 0.1421, 0.2681, 0.0782]], "relaxed_in": "r²SCAN", "starting_structure": "a measured one from the Crystallography Open Database"}, "values": {"host_band_gap_eV": 6.17, "stable_charges": [2, 0], "transition_levels": [{"charges": "+2/0", "above_valence_band_eV": 3.04, "below_conduction_band_eV": 3.13}], "formation_energy_with_fermi_level_at_valence_band_top_eV": {"+2": -4.94, "+1": -1.23, "0": 1.15, "-1": 7.42, "-2": 13.55, "-3": 20.08}, "formation_energy_with_fermi_level_in_mid_gap_eV": 1.15, "growth_for_these_energies": {"favours_the_defect": "most", "chemical_potentials_from_elements_at_0_K_eV": {"O": -4.1}, "in_equilibrium_with": ["elemental W", "solid Rb₄WO₅ from the Materials Project"]}, "opposite_growth": {"chemical_potentials_from_elements_at_0_K_eV": {"O": -1.1}, "in_equilibrium_with": ["O₂ gas at 1000 K and 1 bar"], "adds_to_formation_energy_eV": 3.0}}, "ground_state": {"method": "r²SCAN", "program": "our DFT code", "energy_above_hull_meV_per_atom": 0, "magnetic_order": "none"}, "notes_on_the_results": {"notes": ["Charges from +2 to −4 were calculated, in a supercell of 56 atoms whose images lie 10.1 Å apart. There, at one mean-value k-point, away from Γ, VASP relaxed 17 defect structures with PBEsol, and then, with r²SCAN, the best at each charge that the defect held. A relaxation stops, often at its first step in the second functional, once it is predicted to gain under 4 meV more in the first or 8 meV in the second, and that gain is counted. One that runs out of steps may have up to 50 meV left. The size correction (after Kumagai and Oba) uses a static permittivity of 5.0 to 8.0 by axis. Of two sites it is on the one that is lowest at a charge of +2, by 0.03 eV in PBEsol. Its other charges were started only there, and on another site its levels may differ.", "Aligned by the mean electrostatic potential, HSE06's valence-band top lies 0.71 eV below r²SCAN's, and its conduction-band bottom 0.23 eV above r²SCAN's, whose gap is 5.24 eV with the supercell's settings. These values leave out spin–orbit coupling, which hardly changes the ground state's gap. Unless it is said below, a deep level stays put while those edges move, so its depth changes by that edge's shift.", "The level (+2/0) takes more than one electron at once (negative U), and there the charge +1 lies 0.67 eV higher. No negative state was found to be stable in the gap (though the crossing (0/−2) lies only 0.03 eV inside the conduction band).", "At a charge of +2, one O atom nearby moves 2.3 Å towards the site, and then has 1 W at 1.75 Å, while 4 other O atoms move 1.4 to 2.3 Å towards the site. At a charge of 0, its nearest W (at first 1.79 Å away) moves about 0.25 Å outwards.", "It didn't settle on every site, so a lower one may have been missed.", "With the Fermi level at the valence-band top, the formation energy is 27.19 eV at a charge of −4. By these runs that charge is never stable, and in a larger cell the defect may not keep it.", "O₂ is taken as no richer than at 1000 K and 1 bar, and all else is at 0 K. With the Fermi level less than 2.47 eV above the valence-band top its energy is below zero, so it would form until it had pushed the Fermi level back."]}, "run_times": {"this_property": ["Our DFT code, r²SCAN single point (14 atoms, 36 k-points): 11 s on 4 vCPUs (Intel Xeon Platinum 8259CL).", "Our DFT code, HSE06 single point with band energies (14 atoms, 3×3×3 k-mesh, bands at 3 k-points): 88 s on 16 vCPUs (Intel Xeon).", "Our DFT code, r²SCAN single point with band energies (14 atoms, 75 k-points, bands at 4 k-points): 16 s on 4 vCPUs (Intel Xeon 6975P-C).", "Our DFT code, r²SCAN DFPT Γ-point phonons, permittivity and Born charges with their ground state (14 atoms, 36 k-points, further k-points of its own for the field's response): 51 s on 4 vCPUs (Intel Xeon 6975P-C).", "pydefect, finite-size charge corrections, 22 runs: 2 to 3 s each on 4 vCPUs, summing to 49 s.", "Its runs, timed or not, include those on the perfect crystal, and any on an element, but not those behind its hull of competing phases."]}}